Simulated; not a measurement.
{"material": "amorphous SiO₂/largely crystalline HfO₂ with an oxide layer of 75% Dy and 25% Sc", "family": "dipole layers between amorphous silica and largely crystalline hafnia", "design": {"dopant": "Sc", "codopant": "Dy", "share": 75}, "added_cations_1e14_per_cm2": {"Dy": 5.44, "Sc": 1.81}, "method": "Learned potentials made this structure. NEP89 quenched the two films, and PET-MAD relaxed them, and then, with every mass set to 25 u, melted the middle of the stack at 5000 K, held it at 3200 K for 4.5 ps, cooled it to 1400 K in 9 ps and then to 100 K, and relaxed it. r²SCAN in our DFT code at 500 eV (PAW, Γ point, dipole correction) then relaxed it for up to 12 steps, towards 0.12 eV/Å. Atoms tagged 0 stayed where the potentials put them, and those tagged 2 moved as one body. The undoped stacks' and crystalline oxides' values were calculated beforehand in our DFT code, with the same PAW files. A threshold shift is the vacuum step of a blank, which is the same stack with a layer of HfO₂, less this stack's. The learned potential is poor for open 4f shells, so it melted Y in place of Dy, and only the DFT relaxation tells the two apart. There Dy is trivalent, with its 4f electrons held in the core, so their levels are left out of the gap.", "check_against_measurements": "This method missed its check: for six elements, differences between mean shifts were 0.32 V off, where 0.25 was allowed and predicting no change gives 0.44. That supports a large change's direction, and not its size. The other quantities are unchecked. Measured with Dy alone, in other stacks: about −0.25 V from a 1 nm cap, of which an unknown share reached the interface (Van Elshocht et al., Journal of Vacuum Science and Technology B 27, 209, 2009). Measured with Sc alone, in other stacks: −0.05 V for a whole film of its oxide, with fixed charge taken out (Adachi et al., ECS Transactions 11(4), 157, 2007).", "limits": "There is no silicon channel, gate metal or fixed charge, and the layer was put at the interface by hand. The potentials have no explicit long-range electrostatics. PET-MAD's energies favour large dipoles more than r²SCAN's do, so it probably exaggerates differences between layers. The slab's free faces can set its gap. The melt's height is fixed by an assumed volume for each oxide, which the added thickness mostly repeats.", "note": "This is one small glass. Its step scatters from glass to glass by 0.6 to 1.2 V, depending on the layer, so only the mean of many is a prediction. A state's shares are as our DFT code divides it among the atoms, and another division would give other shares.", "caution": "Some of these results are doubtful; see the notes after them.", "zero_of_the_shifts": "The blank only adds HfO₂ to HfO₂, which should shift nothing, yet its vacuum step lies 0.26 ± 0.05 V from that of the stack with no layer, for an unknown cause. So the zero of these shifts is unsure by about that much, and those from the blank were mostly more negative than the measured ones.", "threshold_shift_of_all_cells_V": {"mean": -0.432, "standard_error": 0.078, "cells": 127, "mean_from_the_stack_with_no_layer": -0.169}, "r2SCAN": {"vacuum_step_hafnia_less_silica_eV": -0.069, "slab_gap_eV": 3.861, "highest_filled_state_shares": {"O": 0.96, "Si": 0.0, "Hf": 0.04, "Dy": 0.0, "Sc": 0.0}, "lowest_empty_state_shares": {"O": 0.52, "Si": 0.1, "Hf": 0.17, "Dy": 0.1, "Sc": 0.11}, "threshold_shift_V": -1.198, "largest_force_left_eV_per_angstrom": 0.948, "dopants": {"Dy": {"effective_coordination_number": 5.36, "oxygen_bond_angstrom": 2.278, "share_of_its_oxygens_on_Si": 0.59, "share_of_its_oxygens_on_Hf": 0.48}, "Sc": {"effective_coordination_number": 5.38, "oxygen_bond_angstrom": 2.128, "share_of_its_oxygens_on_Si": 0.5, "share_of_its_oxygens_on_Hf": 0.67}}, "Si_O_Si_bridges": 39, "oxygens_on_one_Si": 18, "O_O_bonds": 0}, "structure_from_the_learned_potentials": {"cell_angstrom": [10.5, 10.5, 29.0], "elements": "O O Si O O O O O O Si Si O Si Si Si O O O Si O O O Si O O O Si Si O O Si O O O Si O Si O O Si O O O O O Si O Si O Si Si O O Si Si Si O O O O O Si O O O O Si Si O O O O Hf O O Hf Hf O O Hf O O O Hf O O O O O O O O O Hf O O O Hf Hf O O Hf O Hf O O Hf O Hf O Hf O O O Hf O Hf Hf O O O O O Hf Hf O Hf Hf Hf Hf O O O O O O Hf O O O O Hf O O O O Dy O O O O O Sc Dy Dy Dy O Sc O O O Dy O Dy", "tags": "01111011100000101111101111100001011011100010001001100011011011101101010121122121111122211211222211222111122221212111122222112112111111221122222211111111111111111111", "positions_angstrom": [[4.499, 5.243, 8.07], [2.092, 2.876, 9.704], [6.038, 3.667, 10.941], [3.619, 3.974, 17.884], [2.836, 1.072, 11.298], [5.368, 9.921, 7.9], [5.444, 7.142, 12.28], [0.781, 9.823, 10.796], [9.354, 5.27, 10.951], [0.792, 3.009, 8.721], [7.914, 2.068, 6.447], [8.447, 5.785, 8.58], [2.76, 0.124, 5.706], [0.438, 2.083, 5.936], [8.821, 6.49, 9.962], [2.792, 8.955, 5.293], [8.668, 1.519, 13.918], [9.908, 7.696, 10.106], [9.172, 3.606, 11.006], [7.591, 7.108, 10.75], [2.884, 9.288, 12.29], [0.823, 3.657, 5.552], [2.386, 10.075, 10.928], [6.384, 0.923, 9.865], [0.744, 5.45, 14.632], [8.619, 10.057, 10.608], [10.02, 2.386, 13.82], [3.788, 9.513, 8.094], [1.086, 4.467, 8.002], [6.609, 2.054, 5.442], [2.963, 7.455, 6.124], [5.216, 7.237, 9.567], [4.731, 3.863, 5.816], [7.62, 3.084, 10.987], [4.736, 5.676, 9.576], [4.02, 1.155, 5.288], [3.129, 2.646, 10.951], [9.798, 3.431, 12.512], [6.082, 9.189, 10.993], [8.201, 5.135, 7.123], [9.337, 1.757, 5.693], [6.716, 5.608, 6.554], [4.734, 2.745, 10.53], [8.079, 3.522, 7.151], [2.84, 0.066, 7.326], [6.01, 0.874, 8.316], [6.154, 4.878, 9.907], [5.057, 2.26, 5.974], [9.622, 5.495, 6.353], [9.853, 9.069, 11.079], [7.093, 10.488, 10.97], [3.342, 8.028, 7.601], [1.396, 0.926, 5.246], [5.08, 5.308, 6.541], [0.683, 4.33, 15.752], [7.633, 5.678, 15.347], [7.493, 1.018, 7.637], [9.932, 3.284, 15.301], [3.643, 7.653, 14.056], [1.676, 6.366, 6.14], [3.688, 5.386, 10.724], [6.068, 7.572, 10.883], [9.985, 3.007, 9.734], [4.261, 6.503, 5.743], [3.276, 9.606, 9.657], [8.481, 6.673, 14.381], [0.707, 5.04, 6.49], [2.27, 8.174, 13.403], [0.707, 1.94, 7.518], [2.922, 3.394, 12.384], [5.08, 1.998, 7.587], [0.504, 5.054, 17.2], [9.094, 4.458, 22.215], [5.234, 9.629, 20.04], [0.496, 2.728, 18.551], [3.842, 1.872, 23.32], [7.342, 1.873, 23.322], [3.033, 7.237, 19.381], [5.591, 5.821, 23.695], [1.244, 7.98, 19.434], [1.895, 9.77, 20.083], [8.159, 1.889, 18.385], [1.349, 8.956, 14.521], [7.142, 3.352, 19.506], [0.338, 8.595, 21.939], [9.095, 3.016, 23.744], [3.842, 8.594, 21.936], [4.323, 3.882, 14.835], [4.9, 6.182, 17.919], [3.846, 5.873, 21.737], [6.457, 1.782, 15.821], [1.146, 8.205, 17.482], [7.336, 8.593, 21.937], [9.086, 9.707, 22.222], [7.34, 5.874, 21.737], [9.087, 0.573, 23.695], [2.007, 4.666, 20.068], [0.219, 4.616, 19.211], [5.59, 9.711, 22.225], [7.346, 3.344, 21.929], [2.091, 3.014, 23.738], [0.66, 0.906, 19.587], [5.86, 2.06, 20.129], [2.509, 2.216, 17.526], [8.967, 4.177, 20.048], [0.342, 5.875, 21.735], [5.594, 4.461, 22.214], [5.591, 0.576, 23.701], [0.339, 7.118, 23.325], [9.587, 10.03, 19.527], [3.84, 7.119, 23.325], [4.363, 1.283, 17.766], [9.086, 8.262, 23.749], [5.627, 4.655, 20.094], [8.123, 2.634, 16.436], [10.232, 6.675, 19.06], [5.092, 0.306, 16.057], [0.34, 1.871, 23.319], [2.09, 5.819, 23.691], [3.844, 3.343, 21.927], [2.09, 0.572, 23.692], [0.338, 0.624, 21.736], [6.656, 3.78, 17.57], [8.328, 10.274, 17.921], [7.337, 7.118, 23.326], [8.91, 0.714, 16.283], [3.86, 5.325, 19.454], [2.09, 9.706, 22.22], [5.15, 4.647, 16.535], [1.979, 9.648, 16.303], [8.479, 5.599, 16.742], [2.554, 1.776, 19.592], [3.854, 9.163, 16.698], [1.212, 0.439, 17.666], [3.848, 0.624, 21.738], [2.09, 8.262, 23.748], [4.411, 0.925, 19.756], [8.916, 8.697, 16.701], [7.338, 0.624, 21.738], [0.342, 3.344, 21.925], [5.587, 8.265, 23.754], [2.094, 4.458, 22.214], [9.09, 5.821, 23.693], [5.593, 3.018, 23.74], [4.598, 0.959, 14.03], [0.952, 1.726, 13.758], [4.982, 8.302, 18.325], [6.795, 0.509, 12.442], [6.372, 9.562, 14.866], [7.45, 4.064, 14.935], [6.093, 6.139, 15.554], [1.918, 3.306, 15.849], [2.89, 2.298, 14.19], [5.103, 9.288, 13.151], [8.517, 9.666, 14.641], [10.104, 6.311, 13.0], [5.79, 4.107, 12.466], [9.86, 6.964, 17.079], [2.916, 0.945, 15.833], [9.562, 8.63, 12.617], [6.406, 9.882, 17.585], [3.995, 5.478, 12.922], [1.574, 7.013, 12.562], [6.409, 2.351, 13.69]]}, "structure_after_r2SCAN": {"cell_angstrom": [10.5, 10.5, 29.0], "elements": "O O Si O O O O O O Si Si O Si Si Si O O O Si O O O Si O O O Si Si O O Si O O O Si O Si O O Si O O O O O Si O Si O Si Si O O Si Si Si O O O O O Si O O O O Si Si O O O O Hf O O Hf Hf O O Hf O O O Hf O O O O O O O O O Hf O O O Hf Hf O O Hf O Hf O O Hf O Hf O Hf O O O Hf O Hf Hf O O O O O Hf Hf O Hf Hf Hf Hf O O O O O O Hf O O O O Hf O O O O Dy O O O O O Sc Dy Dy Dy O Sc O O O Dy O Dy", "tags": "01111011100000101111101111100001011011100010001001100011011011101101010121122121111122211211222211222111122221212111122222112112111111221122222211111111111111111111", "positions_angstrom": [[4.499, 5.243, 8.07], [2.063, 2.836, 9.747], [6.04, 3.559, 10.961], [3.752, 3.597, 17.767], [2.804, 0.992, 11.336], [5.368, 9.921, 7.9], [5.331, 7.102, 12.337], [0.756, 9.771, 10.712], [9.402, 5.222, 10.942], [0.792, 3.009, 8.721], [7.914, 2.068, 6.447], [8.447, 5.785, 8.58], [2.76, 0.124, 5.706], [0.438, 2.083, 5.936], [8.788, 6.438, 9.99], [2.792, 8.955, 5.293], [8.755, 1.206, 13.62], [9.843, 7.672, 10.012], [9.176, 3.558, 10.951], [7.552, 6.98, 10.833], [2.787, 9.115, 12.22], [0.823, 3.657, 5.552], [2.361, 10.004, 10.913], [6.403, 0.871, 9.85], [0.416, 5.478, 15.083], [8.606, 10.006, 10.719], [10.045, 2.145, 13.609], [3.788, 9.513, 8.094], [1.086, 4.467, 8.002], [6.609, 2.054, 5.442], [2.963, 7.455, 6.124], [5.219, 7.147, 9.62], [4.731, 3.863, 5.816], [7.64, 3.038, 10.945], [4.726, 5.587, 9.605], [4.02, 1.155, 5.288], [3.113, 2.575, 10.996], [9.888, 3.293, 12.394], [6.114, 9.102, 11.012], [8.201, 5.135, 7.123], [9.337, 1.757, 5.693], [6.716, 5.608, 6.554], [4.718, 2.648, 10.56], [8.079, 3.522, 7.151], [2.84, 0.066, 7.326], [6.01, 0.874, 8.316], [6.13, 4.76, 9.906], [5.057, 2.26, 5.974], [9.622, 5.495, 6.353], [9.858, 8.986, 11.036], [7.061, 10.44, 10.979], [3.342, 8.028, 7.601], [1.396, 0.926, 5.246], [5.08, 5.308, 6.541], [0.434, 4.024, 15.788], [7.37, 5.564, 15.061], [7.493, 1.018, 7.637], [9.832, 3.062, 15.014], [3.61, 8.14, 14.4], [1.676, 6.366, 6.14], [3.728, 5.3, 10.798], [6.039, 7.483, 10.954], [9.946, 2.991, 9.647], [4.261, 6.503, 5.743], [3.29, 9.592, 9.651], [8.251, 6.091, 13.808], [0.707, 5.04, 6.49], [2.275, 8.163, 13.497], [0.707, 1.94, 7.518], [2.96, 3.304, 12.445], [5.08, 1.998, 7.587], [-0.311, 4.288, 17.201], [9.192, 3.901, 22.172], [5.351, 9.072, 19.97], [0.672, 2.292, 18.573], [3.94, 1.314, 23.277], [7.44, 1.315, 23.279], [3.243, 6.799, 19.224], [5.689, 5.263, 23.652], [1.457, 7.531, 19.189], [2.022, 9.269, 20.034], [8.306, 1.48, 18.373], [1.123, 8.838, 14.466], [7.224, 2.826, 19.557], [0.436, 8.037, 21.896], [9.193, 2.459, 23.701], [3.94, 8.036, 21.892], [4.399, 3.384, 14.872], [5.146, 5.701, 17.866], [3.944, 5.315, 21.693], [6.583, 1.548, 15.896], [1.35, 7.742, 17.257], [7.434, 8.035, 21.894], [9.185, 9.149, 22.179], [7.438, 5.317, 21.693], [9.186, 0.015, 23.651], [2.127, 4.207, 19.977], [0.255, 4.182, 19.228], [5.688, 9.153, 22.182], [7.444, 2.786, 21.885], [2.189, 2.456, 23.695], [0.798, 0.424, 19.568], [5.934, 1.49, 20.094], [2.577, 1.9, 17.539], [9.062, 3.689, 20.054], [0.44, 5.317, 21.692], [5.693, 3.903, 22.17], [5.689, 0.018, 23.658], [0.437, 6.56, 23.282], [9.72, 9.576, 19.391], [3.938, 6.561, 23.282], [4.493, 1.009, 17.74], [9.184, 7.705, 23.706], [5.692, 4.107, 20.074], [8.259, 2.421, 16.519], [10.471, 6.214, 18.864], [5.273, 0.008, 16.119], [0.438, 1.313, 23.275], [2.188, 5.261, 23.648], [3.942, 2.785, 21.883], [2.188, 0.014, 23.648], [0.436, 0.066, 21.692], [6.892, 3.498, 17.688], [8.566, 9.949, 17.758], [7.435, 6.56, 23.283], [9.071, 0.56, 16.16], [3.985, 4.882, 19.397], [2.188, 9.148, 22.176], [5.367, 4.235, 16.507], [2.145, 9.301, 16.221], [8.049, 6.05, 16.444], [2.687, 1.285, 19.555], [4.006, 8.965, 16.92], [1.324, -0.047, 17.653], [3.946, 0.066, 21.694], [2.188, 7.704, 23.704], [4.499, 0.357, 19.687], [9.251, 8.507, 16.464], [7.436, 0.066, 21.695], [0.44, 2.786, 21.881], [5.685, 7.708, 23.71], [2.192, 3.9, 22.17], [9.189, 5.263, 23.65], [5.691, 2.461, 23.696], [4.633, 0.73, 14.144], [0.995, 1.529, 13.638], [5.283, 7.834, 18.209], [6.623, 0.549, 12.368], [6.586, 9.424, 14.746], [7.298, 3.879, 15.161], [5.743, 5.79, 15.092], [1.782, 3.174, 15.897], [2.896, 2.056, 14.228], [5.133, 9.302, 13.154], [8.752, 9.606, 14.508], [10.219, 6.151, 13.044], [5.827, 3.981, 12.498], [9.899, 6.611, 16.843], [2.88, 0.712, 15.839], [9.701, 8.392, 12.539], [6.631, 9.532, 17.497], [4.092, 5.316, 13.04], [1.883, 6.706, 12.94], [6.302, 2.21, 13.796]]}, "notes_on_the_results": {"known_limit": "Where our DFT code holds a lanthanide's 4f shell in the core, it uses pslibrary's PAW files with an added f projector. That projector was set by agreement with VASP, so a repeat in VASP isn't wholly independent. "}, "run_times": ["melt and quench of 2 cells with the learned potential PET-MAD, 64 runs (164 atoms): 2,870 to 5,125 s each on 4 vCPUs (AMD EPYC).", "r²SCAN relaxation in our DFT code, 128 runs (164 atoms): 122 to 1,159 s each on 16 vCPUs (AMD EPYC, Intel Xeon).", "HSE06 single point in our DFT code, 4 runs (164 atoms): 461 to 818 s each on 16 vCPUs (AMD EPYC, Intel Xeon)."]}